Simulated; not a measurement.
{"material": "amorphous Er₀.₇Al₀.₃O₀.₉₁N₀.₃₉ on monolayer WSe₂", "family": "amorphous insulators on monolayer channels", "design": {"channel": "WSe2", "host": "Er", "guest": "Al", "share": 0.3, "nitrogen": 0.3}, "what": "one periodic stack of amorphous Er₀.₇Al₀.₃O₀.₉₁N₀.₃₉ and monolayer WSe₂, with two interfaces", "formula": "Al17Er40W12H8N23O55Se24", "method": "A stack is periodic, with one perfect trigonal prismatic sheet of 12 formula units between the two faces of a film of the insulator. The film was melted and quenched alone by the learned potential PET-MAD, with every mass set to 25 u, and four hydrogens on each face, which extra anions balance (two H₂O in an oxide). Restraints kept it within 21 Å, the anions apart, and each hydrogen on an anion near its face. That potential, with D3's dispersion, laid the sheet on the film and set the stack's height. Then r²SCAN+rVV10 relaxed its atoms for up to about eight steps at Γ, and r²SCAN at one other k-point lined up the sheet and the film's middle by the potentials at their atoms. The insulator's edges are medians over 6 cells of the glass alone, which PET-MAD quenched and r²SCAN relaxed. They are from PBE0 with 1/ε∞ of exact exchange, in one snapshot of PET-MAD's zero-point and 300 K vibrations. The sheet is cut from the 2H crystal, as r²SCAN+rVV10 relaxes that. Its edges are the free sheet's in HSE06, each moved as spin–orbit coupling moves r²SCAN's. The code is our DFT code, but for the crystal, the spin–orbit shifts and the glass's ε∞, which are VASP's.", "check_against_measurements": {"summary": "This method failed its check, against 20 barriers for holes by photoemission on MoS₂ and WS₂ of one or more layers. A change of insulator was 1.31 eV off (root mean square), where 0.5 was allowed and predicting no change gives 1.28. The values were 1.0 eV off, and the worst, one each of TiO₂ and ZnO, 2.5 eV. Three changes of channel on silica were 0.95 eV off, against 0.57. Six conduction edges by internal photoemission were from 0.4 eV too low to 1.4 eV too high. These figures are from before hydrogen was tethered to the anions in the melt. The channel's gap, which the barrier for electrons subtracts, is unchecked, as are the density, the permittivity and the bonds.", "properties": {}}, "known_limit": "Where our DFT code holds a lanthanide's 4f shell in the core, it uses pslibrary's PAW files with an added f projector. That projector was set by agreement with VASP, so a repeat in VASP isn't wholly independent.", "caveats": ["The barriers rest on the dipoles of the film's faces, which the potential and the assumed amount of hydrogen set, and the standard errors leave that out. The potential feels no long-range field, and nothing keeps a film unpolarised. So a stack's barriers are for the film's middle, between faces whose own can differ by 2 eV. An insulator that is grown on a sheet may meet it quite differently, and its screening of the sheet's gap isn't included.", "A stack has a gap if r²SCAN gives it over 0.3 eV at its one k-point. The others are averaged in, and the mean is unsound if they are the majority.", "The learned potential treated Er as Y. DFT has Er with its 4f shell in the core, so the edges leave out any 4f levels.", "By our own rule, a cell is partly crystallised if its cations' strongest Bragg peak is over half a perfect crystal's. Glassy ones have 0.15 to 0.4 of it, and some lie between.", "The hybrid's gaps of these glasses can miss those of real films by about 2 eV either way. Silica's is 9.9 eV against a measured 8.9 (Afanas'ev and Stesmans, 2000).", "The quick quench leaves defects in some films, such as molecules of water, or silicon with under four anions."], "this_stack": {"electron_barrier_ev": 1.893, "hole_barrier_ev": 0.386, "r2scan_gap_at_one_k_point_ev": 0.996}, "mean_of_all_stacks": {"electron_barrier_ev": 2.279, "hole_barrier_ev": 0.004, "percent_with_a_gap": 87.5}, "partly_crystallised": false, "strongest_bragg_peak_of_the_cations": 0.202, "closest_pair_across_without_hydrogen": {"atoms": "Se–O", "angstrom": 3.04}, "hydrogens_on_no_anion": 0, "oxygens_with_two_or_more_hydrogens": 0, "quench_ps": 13.8, "structure_from_learned_potential": {"lattice_angstrom": [[11.424, 0.0, 0.0], [-5.712, 9.894, 0.0], [0.0, 0.0, 25.537]], "sites_fractional": [["W", 0.148, 0.6474, 0.0677], ["Se", 0.8164, 0.3159, 0.0029], ["Se", 0.8163, 0.3158, 0.1328], ["W", 0.314, 0.9821, 0.0668], ["Se", 0.9815, 0.6481, 0.0023], ["Se", 0.9816, 0.6481, 0.1324], ["W", 0.1485, 0.1507, 0.067], ["Se", 0.8113, 0.8122, 0.0046], ["Se", 0.8166, 0.8153, 0.1342], ["W", 0.3146, 0.4812, 0.0688], ["Se", 0.9792, 0.1488, 0.0033], ["Se", 0.983, 0.1497, 0.1335], ["W", 0.4812, 0.8153, 0.0694], ["Se", 0.1495, 0.4818, 0.0026], ["Se", 0.1494, 0.4824, 0.1337], ["W", 0.4819, 0.317, 0.0678], ["Se", 0.146, 0.9814, 0.0018], ["Se", 0.1477, 0.984, 0.1313], ["W", 0.6471, 0.6478, 0.07], ["Se", 0.3167, 0.3176, 0.0022], ["Se", 0.3141, 0.3132, 0.133], ["W", 0.8142, 0.9817, 0.0692], ["Se", 0.4819, 0.6495, 0.0047], ["Se", 0.4799, 0.6478, 0.1349], ["W", 0.6497, 0.1483, 0.068], ["Se", 0.3159, 0.8144, 0.0027], ["Se", 0.3126, 0.8163, 0.1325], ["W", 0.8156, 0.4823, 0.068], ["Se", 0.4837, 0.15, 0.003], ["Se", 0.4814, 0.1486, 0.1312], ["W", 0.9809, 0.8143, 0.0679], ["Se", 0.6495, 0.4844, 0.0036], ["Se", 0.6489, 0.4813, 0.1335], ["W", 0.9836, 0.3168, 0.0684], ["Se", 0.648, 0.9797, 0.0039], ["Se", 0.6477, 0.9825, 0.1342], ["O", 0.1443, 0.26, 0.53], ["O", 0.6503, 0.1436, 0.436], ["Al", 0.9816, 0.5383, 0.6846], ["Al", 0.2314, 0.2454, 0.8275], ["Er", 0.364, 0.2902, 0.6938], ["Er", 0.2283, 0.3101, 0.3301], ["O", 0.0792, 0.2987, 0.393], ["N", 0.6758, 0.1885, 0.6567], ["O", 0.8215, 0.7516, 0.5142], ["O", 0.8894, 0.3099, 0.8525], ["Er", 0.4473, 0.6328, 0.2756], ["Al", 0.2328, 0.7135, 0.755], ["Er", 0.835, 0.6389, 0.5849], ["O", 0.0859, 0.9626, 0.474], ["Al", 0.5644, 0.3919, 0.2899], ["Er", 0.6622, 0.5918, 0.7011], ["O", 0.7119, 0.9324, 0.8236], ["O", 0.3501, 0.3808, 0.4135], ["Er", 0.0516, 0.9631, 0.8654], ["O", 0.5008, 0.3107, 0.7654], ["O", 0.0615, 0.1553, 0.2786], ["O", 0.9423, 0.8743, 0.313], ["O", 0.75, 0.1147, 0.2578], ["O", 0.4486, 0.5118, 0.7191], ["N", 0.5717, 0.8361, 0.4659], ["Al", 0.6712, 0.6975, 0.3467], ["O", 0.1423, 0.4998, 0.5587], ["Er", 0.575, 0.726, 0.5537], ["N", 0.7046, 0.5655, 0.3147], ["N", 0.3216, 0.0056, 0.2439], ["Er", 0.6216, 0.9653, 0.756], ["O", 0.4011, 0.7129, 0.5933], ["Er", 0.729, 0.7731, 0.8641], ["Er", 0.3814, 0.8162, 0.3661], ["Al", 0.6977, 0.3394, 0.6249], ["O", 0.601, 0.3067, 0.8862], ["O", 0.3605, 0.4178, 0.835], ["Er", 0.0277, 0.8558, 0.3881], ["Er", 0.84, 0.006, 0.2937], ["O", 0.7621, 0.0049, 0.3692], ["O", 0.52, 0.837, 0.688], ["O", 0.9329, 0.2417, 0.6097], ["O", 0.3297, 0.9285, 0.5967], ["Er", 0.1467, 0.1883, 0.4479], ["O", 0.1406, 0.745, 0.5161], ["O", 0.6946, 0.6427, 0.7882], ["N", 0.2827, 0.3557, 0.6186], ["O", 0.0279, 0.7763, 0.6107], ["O", 0.5938, 0.3853, 0.6645], ["O", 0.8798, 0.9504, 0.908], ["N", 0.8864, 0.3449, 0.5079], ["O", 0.2496, 0.1087, 0.5841], ["Er", 0.535, 0.973, 0.6194], ["Al", 0.8498, 0.2143, 0.6747], ["O", 0.6939, 0.9369, 0.5861], ["Al", 0.333, 0.4676, 0.7725], ["O", 0.0143, 0.9069, 0.7775], ["Er", 0.8572, 0.2047, 0.4053], ["Er", 0.8236, 0.1136, 0.5363], ["O", 0.8499, 0.5744, 0.7064], ["O", 0.6909, 0.7839, 0.2776], ["Al", 0.737, 0.9008, 0.4269], ["Er", 0.8331, 0.7129, 0.2539], ["Er", 0.3636, 0.6285, 0.6766], ["Al", 0.1292, 0.1692, 0.5954], ["O", 0.3672, 0.8774, 0.7722], ["Er", 0.8567, 0.1072, 0.8737], ["O", 0.9273, 0.6357, 0.4289], ["O", 0.5695, 0.5855, 0.8976], ["Al", 0.719, 0.2726, 0.849], ["O", 0.0418, 0.8106, 0.2345], ["Er", 0.6974, 0.3278, 0.7353], ["N", 0.707, 0.7031, 0.626], ["Er", 0.7463, 0.4528, 0.3755], ["Er", 0.4293, 0.3179, 0.5676], ["O", 0.0509, 0.5286, 0.2521], ["N", 0.4108, 0.2179, 0.4855], ["N", 0.4992, 0.6751, 0.3583], ["Er", 0.4072, 0.6009, 0.4354], ["O", 0.3212, 0.0845, 0.7086], ["N", 0.824, 0.0569, 0.7076], ["Er", 0.5284, 0.056, 0.2677], ["O", 0.4721, 0.0186, 0.3458], ["Er", 0.4067, 0.1291, 0.3949], ["Er", 0.6623, 0.2882, 0.4956], ["O", 0.9646, 0.0193, 0.5678], ["O", 0.7647, 0.4325, 0.8113], ["Er", 0.1826, 0.9536, 0.6502], ["O", 0.6714, 0.1262, 0.8949], ["Er", 0.0554, 0.5688, 0.4734], ["N", 0.6406, 0.3104, 0.2485], ["Er", 0.269, 0.9789, 0.5163], ["N", 0.1674, 0.6731, 0.682], ["Er", 0.8439, 0.3285, 0.2612], ["O", 0.3791, 0.945, 0.4489], ["Er", 0.3944, 0.0781, 0.7847], ["Al", 0.9667, 0.3883, 0.5732], ["Er", 0.0351, 0.4334, 0.7923], ["N", 0.2617, 0.5695, 0.7623], ["Al", 0.2554, 0.4278, 0.5567], ["N", 0.426, 0.4959, 0.5169], ["Er", 0.5756, 0.4468, 0.8332], ["N", 0.7811, 0.7708, 0.4058], ["N", 0.8767, 0.369, 0.3475], ["O", 0.2246, 0.6121, 0.4201], ["Al", 0.469, 0.3939, 0.4618], ["O", 0.8978, 0.4715, 0.6159], ["N", 0.8846, 0.0379, 0.4661], ["O", 0.6239, 0.1544, 0.7914], ["O", 0.2332, 0.4946, 0.3003], ["O", 0.4063, 0.8066, 0.276], ["Al", 0.5439, 0.9839, 0.471], ["O", 0.6562, 0.3912, 0.5674], ["Er", 0.2019, 0.7713, 0.2506], ["Er", 0.1417, 0.0176, 0.2779], ["O", 0.2264, 0.2845, 0.7559], ["Er", 0.0962, 0.5219, 0.3472], ["N", 0.0493, 0.1563, 0.8335], ["N", 0.6544, 0.4735, 0.4544], ["O", 0.0803, 0.6436, 0.7921], ["O", 0.5445, 0.3015, 0.3493], ["O", 0.9035, 0.7454, 0.8674], ["O", 0.0751, 0.0755, 0.6608], ["Er", 0.1973, 0.709, 0.5931], ["N", 0.196, 0.0788, 0.3676], ["Al", 0.9368, 0.9344, 0.5062], ["N", 0.4169, 0.4052, 0.2705], ["Al", 0.783, 0.6529, 0.454], ["N", 0.2831, 0.1221, 0.8508], ["Er", 0.8372, 0.9318, 0.6399], ["O", 0.592, 0.0723, 0.5336], ["N", 0.9243, 0.3705, 0.7166], ["Er", 0.0148, 0.0856, 0.7473], ["Er", 0.912, 0.6772, 0.791], ["O", 0.1642, 0.7494, 0.338], ["H", 0.3188, 0.0401, 0.2073], ["H", 0.3776, 0.3613, 0.2351], ["H", 0.6299, 0.3217, 0.2095], ["H", 0.1189, 0.4996, 0.2516], ["H", 0.3499, 0.1589, 0.8813], ["H", 0.4734, 0.5518, 0.898], ["H", 0.5819, 0.0495, 0.8931], ["H", 0.5673, 0.2557, 0.918]]}, "structure_after_r2scan": {"lattice_angstrom": [[11.424, 0.0, 0.0], [-5.712, 9.894, 0.0], [0.0, 0.0, 25.537]], "sites_fractional": [["W", 0.118, 0.6309, 0.0682], ["Se", 0.7872, 0.2998, 0.003], ["Se", 0.7875, 0.2997, 0.1339], ["W", 0.2855, 0.9662, 0.0679], ["Se", 0.952, 0.6316, 0.0023], ["Se", 0.9512, 0.6313, 0.1337], ["W", 0.1189, 0.1327, 0.0673], ["Se", 0.7846, 0.7981, 0.0035], ["Se", 0.788, 0.7988, 0.1348], ["W", 0.2861, 0.4656, 0.0685], ["Se", 0.9504, 0.1323, 0.0028], ["Se", 0.9541, 0.1327, 0.1341], ["W", 0.4526, 0.7987, 0.0694], ["Se", 0.1196, 0.4653, 0.0027], ["Se", 0.1203, 0.4656, 0.1338], ["W", 0.4536, 0.3004, 0.0677], ["Se", 0.1183, 0.9651, 0.0019], ["Se", 0.119, 0.9672, 0.1329], ["W", 0.6194, 0.6322, 0.0695], ["Se", 0.2867, 0.3003, 0.0022], ["Se", 0.2855, 0.2975, 0.1333], ["W", 0.7861, 0.9655, 0.0691], ["Se", 0.4536, 0.6333, 0.004], ["Se", 0.4519, 0.6315, 0.135], ["W", 0.6208, 0.1323, 0.0683], ["Se", 0.2862, 0.7983, 0.0033], ["Se", 0.2839, 0.7989, 0.1336], ["W", 0.7857, 0.4657, 0.0683], ["Se", 0.4541, 0.1327, 0.0026], ["Se", 0.4539, 0.1337, 0.1325], ["W", 0.9527, 0.7985, 0.068], ["Se", 0.6204, 0.4682, 0.0029], ["Se", 0.6192, 0.4651, 0.1343], ["W", 0.9536, 0.2994, 0.0687], ["Se", 0.6191, 0.9638, 0.0035], ["Se", 0.6191, 0.9661, 0.1348], ["O", 0.1591, 0.2658, 0.5279], ["O", 0.656, 0.1423, 0.4369], ["Al", 0.9913, 0.551, 0.6837], ["Al", 0.2426, 0.2537, 0.823], ["Er", 0.3824, 0.3072, 0.6915], ["Er", 0.2353, 0.304, 0.3299], ["O", 0.0853, 0.2954, 0.3901], ["N", 0.6807, 0.1917, 0.6589], ["O", 0.8313, 0.7618, 0.5167], ["O", 0.9009, 0.3195, 0.8491], ["Er", 0.4514, 0.6276, 0.2807], ["Al", 0.2392, 0.7231, 0.753], ["Er", 0.8485, 0.6527, 0.5865], ["O", 0.0907, 0.9711, 0.4751], ["Al", 0.5717, 0.3904, 0.2971], ["Er", 0.6755, 0.6034, 0.7007], ["O", 0.7196, 0.9417, 0.8182], ["O", 0.3534, 0.388, 0.4134], ["Er", 0.0566, 0.9736, 0.8591], ["O", 0.5145, 0.3234, 0.7641], ["O", 0.0767, 0.1459, 0.2787], ["O", 0.9526, 0.8744, 0.317], ["O", 0.7592, 0.1135, 0.2613], ["O", 0.4616, 0.5264, 0.7162], ["N", 0.5747, 0.8365, 0.4672], ["Al", 0.6769, 0.7004, 0.3501], ["O", 0.1479, 0.5059, 0.5581], ["Er", 0.5836, 0.7312, 0.5554], ["N", 0.7147, 0.5677, 0.3189], ["N", 0.3248, 0.9872, 0.2434], ["Er", 0.638, 0.9858, 0.7513], ["O", 0.411, 0.7199, 0.5939], ["Er", 0.7398, 0.7843, 0.8581], ["Er", 0.3875, 0.8127, 0.3674], ["Al", 0.6986, 0.3403, 0.6253], ["O", 0.6079, 0.3125, 0.8836], ["O", 0.3733, 0.4253, 0.832], ["Er", 0.0247, 0.8629, 0.3943], ["Er", 0.8533, 0.0094, 0.297], ["O", 0.7742, 0.011, 0.3706], ["O", 0.5304, 0.8519, 0.6872], ["O", 0.9362, 0.2512, 0.608], ["O", 0.3391, 0.9346, 0.5946], ["Er", 0.1636, 0.1963, 0.4472], ["O", 0.1479, 0.7508, 0.5164], ["O", 0.7046, 0.6489, 0.7873], ["N", 0.2877, 0.3545, 0.6176], ["O", 0.0391, 0.7862, 0.6101], ["O", 0.6142, 0.403, 0.6668], ["O", 0.8865, 0.9621, 0.9035], ["N", 0.8905, 0.3537, 0.5061], ["O", 0.2506, 0.1065, 0.5804], ["Er", 0.5438, 0.9814, 0.6182], ["Al", 0.8585, 0.2246, 0.6743], ["O", 0.7002, 0.9429, 0.5864], ["Al", 0.3446, 0.4782, 0.7699], ["O", 0.0111, 0.9116, 0.7754], ["Er", 0.8646, 0.2064, 0.4089], ["Er", 0.8259, 0.119, 0.5378], ["O", 0.8635, 0.5899, 0.7071], ["O", 0.704, 0.7904, 0.282], ["Al", 0.7411, 0.9063, 0.4291], ["Er", 0.8414, 0.717, 0.2604], ["Er", 0.3773, 0.6459, 0.6776], ["Al", 0.1361, 0.1732, 0.5946], ["O", 0.369, 0.89, 0.7686], ["Er", 0.8643, 0.1133, 0.8647], ["O", 0.9363, 0.648, 0.4309], ["O", 0.5841, 0.6019, 0.8941], ["Al", 0.7304, 0.2826, 0.847], ["O", 0.0464, 0.7989, 0.239], ["Er", 0.7115, 0.3436, 0.735], ["N", 0.7193, 0.7149, 0.6264], ["Er", 0.7602, 0.4629, 0.3806], ["Er", 0.4238, 0.3131, 0.5615], ["O", 0.0452, 0.5134, 0.2542], ["N", 0.4097, 0.2176, 0.4809], ["N", 0.5039, 0.6765, 0.3611], ["Er", 0.4106, 0.6036, 0.4389], ["O", 0.33, 0.1004, 0.7057], ["N", 0.8387, 0.069, 0.7067], ["Er", 0.53, 0.0351, 0.268], ["O", 0.4757, 0.0138, 0.345], ["Er", 0.4153, 0.1251, 0.3957], ["Er", 0.6672, 0.2892, 0.4949], ["O", 0.9685, 0.0313, 0.5683], ["O", 0.7743, 0.4443, 0.8108], ["Er", 0.1961, 0.964, 0.6474], ["O", 0.6859, 0.1357, 0.8934], ["Er", 0.0608, 0.5766, 0.4734], ["N", 0.6348, 0.2958, 0.2561], ["Er", 0.2714, 0.9794, 0.5151], ["N", 0.1783, 0.6824, 0.6795], ["Er", 0.8384, 0.3235, 0.2693], ["O", 0.3844, 0.9466, 0.4495], ["Er", 0.4073, 0.0919, 0.7799], ["Al", 0.9705, 0.3977, 0.5718], ["Er", 0.0458, 0.4432, 0.7898], ["N", 0.2723, 0.5804, 0.7609], ["Al", 0.262, 0.4329, 0.5566], ["N", 0.4333, 0.5019, 0.5166], ["Er", 0.587, 0.4563, 0.8315], ["N", 0.788, 0.7779, 0.4087], ["N", 0.8824, 0.3714, 0.3529], ["O", 0.2267, 0.6064, 0.4228], ["Al", 0.478, 0.3966, 0.458], ["O", 0.8964, 0.4782, 0.6142], ["N", 0.8867, 0.0451, 0.4679], ["O", 0.6359, 0.1668, 0.7891], ["O", 0.2395, 0.4887, 0.2998], ["O", 0.4136, 0.8002, 0.2768], ["Al", 0.5488, 0.9853, 0.4723], ["O", 0.6345, 0.3618, 0.5677], ["Er", 0.2027, 0.7546, 0.255], ["Er", 0.1515, 0.0069, 0.2838], ["O", 0.2415, 0.2951, 0.7519], ["Er", 0.1057, 0.5081, 0.3503], ["N", 0.0596, 0.1658, 0.828], ["N", 0.6647, 0.4803, 0.4576], ["O", 0.0848, 0.6478, 0.7893], ["O", 0.5549, 0.3123, 0.3597], ["O", 0.9123, 0.7572, 0.8652], ["O", 0.0799, 0.0737, 0.6587], ["Er", 0.2118, 0.7171, 0.5922], ["N", 0.2056, 0.079, 0.3693], ["Al", 0.9426, 0.9455, 0.5077], ["N", 0.4278, 0.4061, 0.2746], ["Al", 0.7892, 0.6604, 0.4576], ["N", 0.288, 0.125, 0.8452], ["Er", 0.8453, 0.9412, 0.6395], ["O", 0.6004, 0.0772, 0.5342], ["N", 0.9337, 0.383, 0.7154], ["Er", 0.0299, 0.096, 0.7427], ["Er", 0.9202, 0.6848, 0.7902], ["O", 0.1787, 0.7339, 0.3384], ["H", 0.3, 0.0149, 0.2089], ["H", 0.3881, 0.3582, 0.2398], ["H", 0.6078, 0.297, 0.2179], ["H", 0.1122, 0.4841, 0.2509], ["H", 0.3583, 0.1595, 0.8745], ["H", 0.4878, 0.5675, 0.8935], ["H", 0.5983, 0.0566, 0.8896], ["H", 0.5709, 0.2562, 0.9139]]}, "definitions": "The barrier for holes is the channel's valence edge less the insulator's, and that for electrons is the insulator's conduction edge less the channel's. By our own rule, the glass's valence edge passes over one filled level for every 20 anions, which in oxides usually puts it 0.2 to 0.7 eV under the highest, and with nitrogen can put it further. Its conduction edge passes over up to as many empty levels that are spread over fewer than ten atoms.", "run_times": ["r²SCAN and HSE06 on the channel in our DFT code, 2 runs (3 to 12 atoms): 24 to 45 s each on 16 vCPUs (AMD EPYC, Intel Xeon).", "melt, quench and vibrations of the glass with PET-MAD, 6 runs (106 atoms): 1,478 to 2,058 s each on 4 vCPUs (AMD EPYC).", "r²SCAN relaxation of the glass in our DFT code, 6 runs (106 atoms): 102 to 420 s each on 16 vCPUs (AMD EPYC).", "levels of the glass in our DFT code, once with HSE06 and twice with dielectric-dependent PBE0, 6 runs (106 atoms): 199 to 638 s each on 16 vCPUs (AMD EPYC, Intel Xeon).", "melt and quench of the film with PET-MAD, 16 runs (143 atoms): 1,095 to 1,635 s each on 4 vCPUs (AMD EPYC, Intel Xeon).", "relaxation of the sheet on the film with PET-MAD and D3, 16 runs (179 atoms): 256 to 771 s each on 4 vCPUs (AMD EPYC, Intel Xeon).", "r²SCAN+rVV10 relaxation of the stack in our DFT code, 16 runs (179 atoms): 114 to 290 s each on 16 vCPUs (AMD EPYC, Intel Xeon)."]}